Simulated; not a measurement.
{"formula": "CaSc2O4", "space_group": "Cmcm", "property": "band gap", "method": {"name": "HSE06, without phonons or spin–orbit coupling, but for the values that name the coupling", "program": "dft"}, "notes": ["Coordinates of k are in the reciprocal axes of the conventional cell."], "structure": {"cell": {"a": 3.111, "b": 10.277, "c": 10.363}, "sites": [["Ca", "4c", 0, 0.1121, 0.25], ["Sc", "8f", 0, 0.3663, 0.0724], ["O", "4a", 0, 0, 0], ["O", "4c", 0, 0.4505, 0.25], ["O", "8f", 0, 0.2657, 0.61]], "relaxed_in": "r²SCAN", "starting_structure": "a calculated one from the Alexandria database"}, "values": {"band_gap_eV": 4.49, "gap_type": "indirect", "valence_top_at": "Γ", "conduction_bottom_at": "zone-boundary point k = (0, 1, 0)", "least_direct_gap_eV": 4.69, "least_direct_gap_at": "zone-boundary point k = (0, 1, 0)", "band_gap_with_spin_orbit_eV": 4.48}, "ground_state": {"method": "r²SCAN", "program": "dft", "energy_above_hull_meV_per_atom": 16, "band_gap_eV": 3.32, "magnetic_order": "none"}, "notes_on_the_results": {"notes": ["The gap with spin–orbit coupling is HSE06's, less the 0.01 eV that the coupling takes from the gap in r²SCAN on this structure.", "The remaining notes are on the crystal's structure and ground state.", "The crystal lies 16 meV per atom above another structure of this formula, a measured one (COD 1528585) in space group Pnma."], "on_the_method": {"known_error": "In our tests on crystals other than halides to which it gave 4 to 6 eV, HSE06 missed 14 measured band gaps by 0.4 eV on average, nearly always too narrow, and 28 edges of absorption by as much, either way."}}, "run_times": {"this_property": ["HSE06 single point (14 atoms, 48 k-points): 11 s on 16 vCPUs (AMD EPYC).", "r²SCAN+SOC single point with band energies (14 atoms, 80 k-points, with a search for the band edges over many further k-points): 14 s on 16 vCPUs (AMD EPYC).", "Together these used 6.7 vCPU-minutes.", "Of these, the runs added for a study of the band edges with spin–orbit coupling (methods run: r²SCAN+SOC) used 3.7 vCPU-minutes.", "A calculation may also rest on runs that weren't added for it."]}}